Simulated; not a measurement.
{"formula": "Sr3CaO4", "space_group": "Cmmm", "property": "point defect", "of": {"defect": "La on Sr's site", "site": ["Sr", "4f", 0.25, 0.25, 0.5]}, "method": {"name": "HSE06 supercell at one k-point, with the atoms held where r²SCAN left them after a search in PBEsol, and corrected for its size", "program": "VASP 6.6.1, with our DFT code for the band gap and the permittivities, and pydefect 0.10.1 for the correction"}, "notes": ["Only the nearest neighbours are listed, so longer bonds may be left out.", "The remaining notes are on the crystal's structure and ground state.", "The gap in r²SCAN is typically 20 to 30% too narrow, by our tests."], "caution": "Some of these results are doubtful; see the notes after them.", "values": {"host_band_gap_eV": 4.81, "stable_charges": [1, 0], "transition_levels": [{"charges": "+1/0", "above_valence_band_eV": 4.79, "below_conduction_band_eV": 0.02, "kind": "shallow donor"}]}, "structure": {"cell": {"a": 7.181, "b": 10.146, "c": 3.587}, "sites": [["Sr", "2a", 0, 0, 0], ["Sr", "4f", 0.25, 0.25, 0.5], ["Ca", "2b", 0.5, 0, 0], ["O", "4h", 0.2589, 0, 0.5], ["O", "4i", 0, 0.2551, 0]], "relaxed_in": "r²SCAN", "starting_structure": "a calculated one from the Alexandria database"}, "ground_state": {"method": "r²SCAN", "program": "our DFT code", "energy_above_hull_meV_per_atom": 27, "magnetic_order": "none"}, "notes_on_the_results": {"notes": ["Charges from +1 to −1 were calculated, in a supercell of 48 atoms whose images lie 9.5 Å apart. There, at one mean-value k-point, away from Γ, VASP relaxed ten defect structures with PBEsol, and then, with r²SCAN, the best at each charge that the defect held. A relaxation stops, often at its first step in the second functional, once it is predicted to gain under 4 meV more in the first or 8 meV in the second, and that gain is counted. One that runs out of steps may have up to 50 meV left. The size correction (after Kumagai and Oba) uses a static permittivity of 17.9 to 18.6 by axis. Of two sites it is on the one that is lowest at a charge of +1, by 0.21 eV in PBEsol. Its other charges were started only there, and on another site its levels may differ.", "VASP then ran HSE06 on two of the defect's structures and on the perfect cell, with the atoms held. Those are the states that were stable in r²SCAN or might become so, with any other spin that lay lowest in PBEsol but that neither of the two could hold, and the hybrid hasn't tested any other charge. The valence-band top is the perfect cell's highest level, moved by r²SCAN's step from its k-point to the true top, and the gap of 4.8 eV is HSE06's by our DFT code.", "As the Fermi level rises through the gap, the defect's charge goes from +1 to 0. (+1/0) is shallow: no deeper state of its electron was found, and a hydrogen-like model with a calculated band mass of 0.54 free-electron masses binds it by roughly 0.022 eV. No negative state was found to be stable in the gap.", "Counting from the valence-band top, the study from r²SCAN's energies, in the same gap, has (+1/0) shallow, about 0.022 eV from the conduction-band bottom by a hydrogen-like model.", "At a charge of +1, it has 6 O at 2.46 Å, where Sr had 6 O at 2.54 Å.", "In HSE06 some of the charge is in a band at a charge of 0, so that state is left out.", "Where La has a partly filled d or f shell, its levels are less sure, since its structures and spins come from semilocal functionals, and a hybrid too can misplace such a shell. At a charge of −1 the extra electrons spread widely from each of the search's usual starting structures that settled in PBEsol, whose conduction band lies too low. So three distorted starting structures were relaxed again at a k-point where that band lies 0.64 eV higher. None gave a settled structure with those electrons localised in the gap. A DX centre isn't ruled out.", "These further numbers aren't settled. A state at a charge of 0 isn't counted, since some of the charge is in a band. If it is counted, then by HSE06's own states, at +1 and 0, (+1/0) lies 0.02 eV inside the conduction band. The energy of so spread an electron depends on the cell. At its one k-point, the perfect crystal's lowest empty level lies 0.43 eV above the conduction-band bottom, and the electron gains up to 0.17 eV by exchange with itself.", "A shallow level's depth isn't the hybrid's own, since the model takes its mass and permittivity from the study in r²SCAN. HSE06 often makes so wide a gap too narrow, by a few tenths of an eV or, in the widest, by over 2 eV, so levels may lie further from one edge or both than is given, and one just inside the true gap may be missed."], "on_the_method": {"known_error": "Twenty donors' levels were 0.13 eV from measured ones on average, but the eight deeper than 0.1 eV were 0.3 off and the worst 1.2."}}, "run_times": {"this_property": ["Our DFT code, r²SCAN single point (8 atoms, 80 k-points): 5 s on 4 vCPUs (AMD EPYC).", "Our DFT code, HSE06 single point with band energies, 2 runs (8 atoms, 54 k-points, bands at 1 k-point): 17 to 18 s each on 16 vCPUs (AMD EPYC).", "Our DFT code, r²SCAN single point with band energies (8 atoms, 128 k-points, bands at 4 k-points): 6 s on 4 vCPUs (AMD EPYC).", "Our DFT code, r²SCAN DFPT Γ-point phonons, permittivity and Born charges with their ground state (8 atoms, 80 k-points, further k-points of its own for the field's response): 9 s on 16 vCPUs (AMD EPYC).", "pydefect, finite-size charge corrections, 10 runs: 2 to 3 s each on 4 vCPUs, summing to 21 s.", "Its runs, timed or not, include those on the perfect crystal, and the semilocal search for the defect's structures."]}}